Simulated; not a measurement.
{"formula": "Y11Co4Al9", "space_group": "Cmmm", "property": "altermagnetism and spin splitting", "method": {"name": "r²SCAN", "program": "dft", "known_error": "Its classing of a given order agreed with a second analysis for all 137 antiferromagnets in our tests, so it is as sure as the calculated order and structure."}, "notes": ["The remaining notes are on the crystal's structure and ground state.", "r²SCAN puts the magnetic metals Cr, Fe and Co too low in energy beside many of their compounds, so one that has been made can seem unstable, most of all where that element is among its competing phases.", "r²SCAN can give a metal moments that are too large, or that the real one lacks, and can choose the wrong order."], "caution": "The crystal's structure or ground state is in some doubt; see the notes after the results.", "values": {"is_altermagnet": false, "largest_spin_moment_within_a_sphere_μB": 1.09, "best_other_order_less_best_altermagnet_meV_per_magnetic_atom": -11}, "structure": {"cell": {"a": 13.981, "b": 20.946, "c": 3.55}, "sites": [["Y", "2a", 0, 0, 0], ["Y", "4g", 0.3101, 0, 0], ["Y", "4i", 0, 0.165, 0], ["Y", "4i", 0, 0.3756, 0], ["Y", "8p", 0.2419, 0.1712, 0], ["Co", "8q", 0.1568, 0.3983, 0.5], ["Al", "2c", 0.5, 0, 0.5], ["Al", "8q", 0.0995, 0.2701, 0.5], ["Al", "8q", 0.1531, 0.068, 0.5]], "relaxed_in": "r²SCAN", "starting_structure": "a calculated one from the Alexandria database"}, "ground_state": {"method": "r²SCAN", "program": "dft", "energy_above_hull_meV_per_atom": 23, "magnetic_order": "antiferromagnetic", "kind_of_order_is_decided_in_this_method": false}, "notes_on_the_results": {"notes": ["In the calculated order, spins are parallel out to 4.26 Å, and opposed in all of the Co–Co pairs at 4.38 Å and in none at 5.54 Å. The real crystal's pattern can be another.", "It isn't an altermagnet, since an inversion takes one spin's atoms to the other's, which makes the two spins' bands the same at every k-point. Of the orders that were searched, the best altermagnet lies 11 meV per Co higher. That compares the best order of each sort on the structure and k-points of the search's rougher runs, and so leaves out what each gains by relaxing.", "The remaining notes are on the crystal's structure and ground state.", "The magnetic order is undecided, since the lowest states are too close to rank with confidence."]}}